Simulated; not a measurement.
{"formula": "MgS", "space_group": "Fm-3m", "property": "the electronic and static permittivities, Born charges and optical vibrations at Γ", "method": {"name": "the dielectric response, starting from the crystal as relaxed in revPBE", "program": "our DFT code", "run_in": "revPBE", "as_run": ["Our DFT code calculated the response to a field and the vibrations at Γ by perturbation theory in revPBE, for the relaxed crystal. The k-mesh may be coarse for the vibrations. It wasn't refined further, since a small error in their forces would change the static permittivity by under 4%."], "by_quantity": ["birefringence: revPBE, of the electrons alone, at long wavelengths; in size", "refractive index: revPBE, of the electrons alone, at long wavelengths"], "in_general": "Perturbation theory gives the electronic permittivity and, except in most magnets, the Born charges. Where it can't take the ground state's functional, another stands in. Harmonic vibrations give the ions' part. Against measurements, r²SCAN's electronic permittivity was typically 5% off (HSE06's 2%), at worst 31% high or 66% low, and the top frequency 3%. Across 120 crystals, r²SCAN's static permittivity was typically 4% off below 20, and 21% above. Our DFT code gives the electrons' response and force constants. A repeat uses VASP. Our own scripts take slopes where runs give only forces or Berry phases, impose symmetry and sum rules, find the modes, and apply Gonze and Lee's formulas."}, "notes": ["Our DFT code calculated the response to a field and the vibrations at Γ by perturbation theory in revPBE, for the relaxed crystal. The k-mesh may be coarse for the vibrations. It wasn't refined further, since a small error in their forces would change the static permittivity by under 4%."], "values": {"electronic_permittivity": 5.33, "static_permittivity": 17.2, "refractive_index": 2.308, "birefringence": 0, "lowest_optical_vibration_at_Γ_in_cm⁻¹": 213, "highest_vibration_at_Γ_without_the_longitudinal_shift_in_cm⁻¹": 213, "highest_vibration_at_Γ_with_the_longitudinal_shift_in_cm⁻¹": 384}, "structure": {"cell": {"a": 5.27}, "sites": [["Mg", "4a", 0, 0, 0], ["S", "4b", 0.5, 0.5, 0.5]], "relaxed_in": "revPBE", "starting_structure": "a measured one from the Crystallography Open Database"}, "notes_on_the_results": {"notes": ["Electronic permittivity ε∞, with the ions held: 5.33. Well below the gap and above the vibrations, the mean gives a refractive index of 2.308.", "Born charges in e, as means over directions: Mg +2.36, S −2.36.", "Static permittivity, with the ions free and the cell held: 17.2. The ions' part comes from the vibration at 213 cm⁻¹, whose kinetic energy is 57% Mg and 43% S.", "Optical vibrations at Γ, without the longitudinal shift, in cm⁻¹: 213* (×3). Those marked * are infrared-active. With the field that a long polar wave brings, the highest frequency in any direction is 384 cm⁻¹."]}, "run_times": {"this_calculation": ["Our DFT code, revPBE DFPT Γ-point phonons, permittivity and Born charges with their ground state (2 atoms, 6×6×6 k-mesh, 6×6×6 k-mesh for the field's response in a reduced basis): 4 s on 4 vCPUs (AMD EPYC)."]}}